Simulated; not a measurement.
{"title": "On bare rutile GeO₂(110), TiCl₄ converts the oxide: one Ge atom leaves with Cl ligands, and the rest of the reagent stays", "sort": "conversion", "process": "A model of a step in thermal atomic layer etching. Materials and reagents are varied systematically, so this pair needn't be a known or workable etch.", "surface": "bare rutile GeO₂(110). The reacting atom is one of the top Ge atoms, chosen for its low coordination. It starts with 5 O as neighbours.", "notation": "Each energy is that of its equation's right side less the left, so it's negative where energy is released. What isn't in square brackets is a gas.", "series": [{"series": "On oxides, TiCl₄ converts the oxide: a metal atom leaves with Cl ligands, and the rest of the reagent stays", "what_changes": "the surface", "here": "bare rutile GeO₂(110)"}, {"series": "On bare rutile GeO₂(110), a reagent converts the oxide: one Ge atom leaves with Cl ligands, and the rest of the reagent stays", "what_changes": "the reagent", "here": "TiCl₄"}, {"series": "On bare rutile GeO₂(110), MCl₄ converts the oxide: one Ge atom leaves with Cl ligands, and the rest of the reagent stays", "what_changes": "the central atom M", "here": "Ti"}], "method": {"slab": "The slab was cut from the bulk crystal, with 4 trilayers, of which the lowest 2 are held. Its back is bare and relaxed. For this record DFT relaxed all but the 96 held atoms of the slab's 192 (Ge₆₄O₁₂₈), in a periodic cell of 13.05 by 12.44 Å at 118° (1.43 nm²) that is 32.5 Å high.", "dft": "Plane-wave PAW DFT in our DFT code, with a cutoff of 570 eV (around which the plane waves fade out), the Γ point alone, Gaussian smearing of 0.02 eV and a dipole correction. Each gas is one molecule in a box, at the same cutoff. Structures were converged on r²SCAN+rVV10's own forces, to 0.03 eV/Å unless a doubt says otherwise, by our optimiser, in which a learned potential only chooses the next point. Each energy is then a single point with a search for lower electronic states, magnetic ones included. The values in HSE06-D3(BJ), rev-vdW-DF2, RPBE and ωB97M-V are such single points on r²SCAN+rVV10's structures, and not those methods' own minima or saddles. RPBE has no dispersion term, so can put a state that dispersion binds, as it does a large adsorbed molecule, far too high.", "search": "Each changed surface was searched with the potential PET-MAD-S 1.6, learned from r²SCAN without spin, with D3(BJ) added, in 432 relaxations from random starts, short hot dynamics, ligands placed anew and hops of anions. Only forms in which every ligand is whole and bonded to some metal atom or the new centre, and no other metal atom has moved by over 1.6 Å, were counted. Those counts include a deeper search, from new starts and with more moves of anions, for the surface with 1 Ti in place of its Ge atom. Molecules' shapes and spins were searched with the learned potential OrbMol-v2. DFT relaxed the lowest one or few of each, and its own lowest is given. A lower form may exist."}, "known_errors": ["This sort of step hasn't been checked against measurements on surfaces.", "A search with twice the effort and another seed led DFT to a form of one of the changed surfaces over 0.1 eV lower in 11 of 46 repeated cases (by up to 1.33 eV). Those repeats were made without any deeper search. On halides, slabs with 1.5 to 2.1 times the atoms changed 12 cases' energies by 0.076 eV on average (2.1% of their mean size), and by at most 0.22. VASP, on the same structures and where it found the same total moments, changed 26 cases' energies by 0.035 eV on average (1.3% of their mean size), and by at most 0.18. A finer k-mesh changed 24 cases' energies by 0.007 eV on average (0.2% of their mean size), and by at most 0.08.", "With two or more ligands on the atom, one search alone can miss a far lower form. ", "Molecules and crystals passed our check of the changes between like cases, against measured or tabulated enthalpies, which include the vibrations that these energies lack. r²SCAN+rVV10's mean errors, with their shares of the enthalpies' mean size, were 0.17 eV (5%) for 19 sublimations of halides, 0.10 eV (9%) for 13 gaseous dimers and adducts, 0.31 eV (33%) for 9 gas reactions that each exchange two to four F for Cl (half of it from InF₃ alone) and 0.33 eV (35%) for 4 reactions that form gaseous acetylacetonates. In the first two groups its values mostly lie above the enthalpies. On r²SCAN+rVV10's structures the four shares were 4, 8, 50 and 52% in HSE06-D3(BJ); 11, 10, 39 and 46% in rev-vdW-DF2; 43, 42, 41 and 53% in RPBE; 4, 5, 35 and 24% in ωB97M-V.", "Energies are electronic ones, extrapolated to no smearing, with no zero-point, thermal or entropy terms and no spin–orbit coupling. They hold for this slab and coverage, and the slab's size wasn't varied for this case.", "These are differences between minima. No barrier was calculated, nor any decomposition of the ligands, and each gas is the one written molecule, though some would condense or form larger ones.", "A conversion counts from the free reagent and the bare surface, so it includes the binding of all that stays. The merely adsorbed reagent may lie far lower, so a negative value doesn't show that the oxide is etched."], "doubts": ["Binding on this face changes with the number of layers. On the bare slab, split water is bound about 0.1 eV (7%) more weakly than with five or six."], "values": [{"quantity": "energy of the conversion", "definition": "[the starting surface] + TiCl₄ → [the surface with 1 Ti in place of its Ge atom] + GeCl₄", "eV": {"r²SCAN+rVV10": -0.57, "HSE06-D3(BJ)": -0.84, "rev-vdW-DF2": -0.51, "RPBE": -0.5, "ωB97M-V": -0.75}, "agreement": "The 4 methods with dispersion agree on the sign, and span 0.33 eV, or 58% of r²SCAN+rVV10's value. RPBE, without dispersion, has the same sign as r²SCAN+rVV10."}], "states": {"about": "All of these are r²SCAN+rVV10's, unless a key names another method. An atom's number is its place in the cell, and a bonded neighbour is any atom within about 1.3 times the sum of the covalent radii. A slab's gap and edges are those of the whole thin slab at its k-points, surface states and underside included, so they aren't the material's own. Where a molecule has no bound empty level, its LUMO is a state of its box. The dipole is the whole cell's, and is positive where its positive end is on top. Numbers differ from state to state. Positions are those of the reacting atom, its ligands and their bonded neighbours, or of the atoms around a vacancy, with the vacuum along +z.", "each": [{"state": "the starting surface", "formula": "Ge₆₄O₁₂₈", "bonded_neighbours_Å": {"Ge154": "O138 1.79, O175 1.87, O170 1.87, O178 1.87, O183 1.87"}, "bonds_that_tie_it_to_the_surface_Å": {"Ge154": [1.79, 1.87, 1.87, 1.87, 1.87]}, "bader_charges_e": {"Ge154": 2.53}, "gap_eV": {"r²SCAN+rVV10": 2.3, "HSE06-D3(BJ)": 3.5}, "band_edges_from_the_vacuum_eV": {"r²SCAN+rVV10": {"highest_filled": -8.28, "lowest_empty": -5.98}, "HSE06-D3(BJ)": {"highest_filled": -9.14, "lowest_empty": -5.64}}, "dipole_e_Å": 0.0, "positions_Å": "O138 6.08 6.84 14.67; Ge154 6.08 6.84 16.47; O170 6.79 8.54 16.76; O175 4.27 7.17 16.76; O178 7.89 6.50 16.76; O183 5.37 5.14 16.76"}, {"state": "TiCl₄", "formula": "TiCl₄", "bonded_neighbours_Å": {"Ti1": "Cl3 2.17, Cl4 2.17, Cl5 2.17, Cl2 2.17"}, "bader_charges_e": {"Ti1": 2.03, "Cl5": -0.51}}, {"state": "the surface with 1 Ti in place of its Ge atom", "formula": "TiGe₆₃O₁₂₈", "bonded_neighbours_Å": {"Ti192": "O138 1.81, O182 1.93, O177 1.93, O174 1.94, O169 1.94"}, "bonds_that_tie_it_to_the_surface_Å": {"Ti192": [1.81, 1.93, 1.93, 1.94, 1.94]}, "bader_charges_e": {"Ti192": 2.36}, "gap_eV": {"r²SCAN+rVV10": 2.04, "HSE06-D3(BJ)": 3.4}, "band_edges_from_the_vacuum_eV": {"r²SCAN+rVV10": {"highest_filled": -8.25, "lowest_empty": -6.21}, "HSE06-D3(BJ)": {"highest_filled": -9.12, "lowest_empty": -5.71}}, "dipole_e_Å": -0.01, "positions_Å": "O138 6.08 6.83 14.68; O169 6.86 8.58 16.79; O174 4.20 7.14 16.79; O177 7.97 6.54 16.79; O182 5.30 5.09 16.79; Ti192 6.08 6.83 16.49"}, {"state": "GeCl₄", "formula": "GeCl₄", "bonded_neighbours_Å": {"Ge1": "Cl5 2.11, Cl3 2.11, Cl4 2.11, Cl2 2.11"}, "bader_charges_e": {"Ge1": 1.98, "Cl2": -0.49, "Cl3": -0.49, "Cl4": -0.49, "Cl5": -0.49}, "homo_lumo_gap_eV": {"r²SCAN+rVV10": 5.29, "HSE06-D3(BJ)": 6.33}, "positions_Å": "Ge1 7.71 7.40 7.69; Cl2 6.31 6.51 6.38; Cl3 7.38 9.49 7.76; Cl4 7.47 6.59 9.63; Cl5 9.67 7.02 6.99"}]}, "run_times": ["r²SCAN+rVV10 relaxation in our DFT code, with the learned potential PET-MAD choosing the steps, 2 runs (192 atoms): 75 to 78 s each on 16 vCPUs (AMD EPYC).", "r²SCAN+rVV10 single point in our DFT code, with a search for lower electronic states, 2 runs (192 atoms): 128 to 280 s each on 16 vCPUs (AMD EPYC, Intel Xeon).", "search for low forms with the learned potential PET-MAD and D3(BJ), 5 runs (192 to 195 atoms): 4,422 to 8,402 s each on 16 vCPUs (AMD EPYC).", "rev-vdW-DF2 single point in our DFT code, with a search for lower electronic states, 2 runs (192 atoms): 152 to 208 s each on 16 vCPUs (AMD EPYC 9755, Intel Xeon).", "RPBE single point in our DFT code, with a search for lower electronic states, 2 runs (192 atoms): 113 to 130 s each on 16 vCPUs (AMD EPYC 9755).", "HSE06-D3(BJ) single point in our DFT code, with a search for lower electronic states, 2 runs (192 atoms): 20 to 21 s each on one H100.", "ωB97M-V single point in our DFT code, with a search for lower electronic states, 2 runs (192 atoms): 46 to 52 s each on one H100.", "search for a molecule's low forms with the learned potential OrbMol-v2, 2 runs (5 atoms): 9 to 16 s each on 8 vCPUs (AMD EPYC).", "r²SCAN+rVV10 relaxation of a molecule in our DFT code, with the learned potential OrbMol-v2 choosing the steps, 2 runs (5 atoms): 15 s each on 16 vCPUs (AMD EPYC).", "r²SCAN+rVV10 single point of a molecule in our DFT code, with a search for lower electronic states, 2 runs (5 atoms): 31 to 44 s each on 8 vCPUs (AMD EPYC).", "rev-vdW-DF2 single point of a molecule in our DFT code, with a search for lower electronic states, 2 runs (5 atoms): 21 to 27 s each on 8 vCPUs (AMD EPYC).", "RPBE single point of a molecule in our DFT code, with a search for lower electronic states, 2 runs (5 atoms): 11 s each on 8 vCPUs (AMD EPYC).", "HSE06-D3(BJ) single point of a molecule in our DFT code, with a search for lower electronic states (5 atoms): 10 s on one H100.", "ωB97M-V single point of a molecule in our DFT code, with a search for lower electronic states, 2 runs (5 atoms): 16 to 21 s each on one H200.", "HSE06-D3(BJ) single point of a molecule in our DFT code, with a search for lower electronic states (5 atoms): 8 s on one H200."]}